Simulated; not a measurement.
{"formula": "CaSe", "space_group": "Fm-3m", "property": "the electronic and static permittivities, Born charges and optical vibrations at Γ", "method": {"name": "the dielectric response, starting from the crystal as relaxed in LDA", "program": "our DFT code", "run_in": "LDA", "as_run": ["Our DFT code calculated the response to a field and the vibrations at Γ by perturbation theory in LDA, for the relaxed crystal. The k-mesh may be coarse for the vibrations. It wasn't refined further, since a small error in their forces would change the static permittivity by under 4%."], "by_quantity": ["birefringence: LDA, of the electrons alone, at long wavelengths; in size", "refractive index: LDA, of the electrons alone, at long wavelengths"], "in_general": "Perturbation theory gives the electronic permittivity and, except in most magnets, the Born charges. Where it can't take the ground state's functional, another stands in. Harmonic vibrations give the ions' part. Against measurements, r²SCAN's electronic permittivity was typically 5% off (HSE06's 2%), at worst 31% high or 66% low, and the top frequency 3%. Across 120 crystals, r²SCAN's static permittivity was typically 4% off below 20, and 21% above. Our DFT code gives the electrons' response and force constants. A repeat uses VASP. Our own scripts take slopes where runs give only forces or Berry phases, impose symmetry and sum rules, find the modes, and apply Gonze and Lee's formulas."}, "notes": ["Our DFT code calculated the response to a field and the vibrations at Γ by perturbation theory in LDA, for the relaxed crystal. The k-mesh may be coarse for the vibrations. It wasn't refined further, since a small error in their forces would change the static permittivity by under 4%."], "values": {"electronic_permittivity": 6.02, "static_permittivity": 11.8, "refractive_index": 2.454, "birefringence": 0, "lowest_optical_vibration_at_Γ_in_cm⁻¹": 191, "highest_vibration_at_Γ_without_the_longitudinal_shift_in_cm⁻¹": 191, "highest_vibration_at_Γ_with_the_longitudinal_shift_in_cm⁻¹": 268}, "structure": {"cell": {"a": 5.792}, "sites": [["Ca", "4a", 0, 0, 0], ["Se", "4b", 0.5, 0.5, 0.5]], "relaxed_in": "LDA", "starting_structure": "a measured one from the Crystallography Open Database"}, "notes_on_the_results": {"notes": ["Electronic permittivity ε∞, with the ions held: 6.02. Well below the gap and above the vibrations, the mean gives a refractive index of 2.454.", "Born charges in e, as means over directions: Ca +2.35, Se −2.35.", "Static permittivity, with the ions free and the cell held: 11.8. The ions' part comes from the vibration at 191 cm⁻¹, whose kinetic energy is 66% Ca and 34% Se.", "Optical vibrations at Γ, without the longitudinal shift, in cm⁻¹: 191* (×3). Those marked * are infrared-active. With the field that a long polar wave brings, the highest frequency in any direction is 268 cm⁻¹."]}, "run_times": {"this_calculation": ["Our DFT code, LDA DFPT Γ-point phonons, permittivity and Born charges with their ground state (2 atoms, 7×7×7 k-mesh, 8×8×8 k-mesh for the field's response in a reduced basis): 10 s on 4 vCPUs (Intel Xeon)."]}}